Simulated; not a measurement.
{"formula": "AgAlGeS4", "space_group": "I-4", "property": "Seebeck coefficient against doping and temperature", "of": {"carriers": "electrons"}, "method": {"name": "Boltzmann equation at a constant relaxation time, on HSE06's bands with spin–orbit coupling, as our own script fitted them to its levels and r²SCAN's", "program": "The DFT code and BoltzTraP2 26.3.1", "known_error": "In our only tests with gaps over 1 eV in r²SCAN, on three oxides and TiCoSb, whose gaps reach 2.2 eV, it fell short of all 14 measured coefficients, typically by a third."}, "notes": ["BoltzTraP2 interpolated the bands from 249 k-points that symmetry leaves distinct, and misses further points near the edges by about 1 meV.", "Each mass is that of one parabolic band with as many electrons and the same conductivity or Seebeck coefficient.", "The values without an axis are for grains of all orientations side by side.", "While one sign of carrier conducts, the coefficient depends on how the relaxation time changes with energy, and not on its length. The second set of values has scattering in proportion to the density of states, which in doped crystals missed measurements by more, nearly always falling short, and sometimes had the wrong sign.", "The highest power factor is sought among the dopings of 10¹⁷ to 10²¹ per cm³ that give the coefficient the carriers' own sign, and leave the Fermi level within 0.5 eV of the gap.", "Doping only moves the Fermi level in the static crystal's bands, which is crude at 10²¹ per cm³. Phonon drag and polarons are left out, and whether the crystal can be so doped or so heated isn't calculated.", "The remaining notes are on the crystal's structure and ground state.", "r²SCAN puts Cu's and Ag's filled d levels too high, so such a compound's gap is typically 0.6 to 1.1 eV too narrow, and can close."], "structure": {"cell": {"a": 5.74, "c": 9.655}, "sites": [["Ag", "2a", 0, 0, 0], ["Al", "2b", 0, 0, 0.5], ["Ge", "2c", 0, 0.5, 0.25], ["S", "8g", 0.2149, 0.2435, 0.3668]], "relaxed_in": "r²SCAN", "starting_structure": "a calculated one from the Alexandria database"}, "values": {"net_doping_per_cm3": [1e+18, 1e+19, 1e+20, 1e+21], "seebeck_coefficient_microvolt_per_K": {"300 K": [-548, -363, -222, -97], "600 K": [-717, -520, -327, -151], "900 K": [-766, -568, -371, -178]}, "seebeck_coefficient_with_scattering_by_density_of_states_microvolt_per_K": {"300 K": [-365, -175, -17, -27], "600 K": [-537, -340, -152, -47], "900 K": [-628, -430, -238, -88]}, "seebeck_coefficient_by_axis_microvolt_per_K": {"a": {"300 K": [-554, -369, -225, -97], "600 K": [-719, -522, -329, -152], "900 K": [-768, -569, -372, -180]}, "c": {"300 K": [-529, -345, -210, -97], "600 K": [-711, -513, -322, -150], "900 K": [-762, -563, -366, -174]}}, "conductivity_over_relaxation_time_1e18_per_ohm_m_s": {"300 K": [0.034, 0.32, 2.6, 18], "600 K": [0.019, 0.19, 1.8, 15], "900 K": [0.015, 0.15, 1.5, 13]}, "conductivity_over_relaxation_time_by_axis_1e18_per_ohm_m_s": {"a": {"300 K": [0.039, 0.37, 3.0, 21], "600 K": [0.023, 0.22, 2.2, 18], "900 K": [0.018, 0.18, 1.7, 16]}, "c": {"300 K": [0.024, 0.23, 1.7, 11], "600 K": [0.012, 0.12, 1.2, 9.6], "900 K": [0.0094, 0.094, 0.92, 8.1]}}, "fermi_level_above_the_conduction_band_bottom_eV": {"300 K": [-0.08, -0.01, 0.05, 0.15], "600 K": [-0.27, -0.15, -0.02, 0.12], "900 K": [-0.48, -0.3, -0.12, 0.08]}, "conductivity_mass_in_electron_masses": {"300 K": [0.83, 0.87, 1.1, 1.6], "600 K": [1.5, 1.5, 1.5, 1.8], "900 K": [1.9, 1.9, 1.9, 2.2]}, "seebeck_mass_in_electron_masses": {"300 K": [1.5, 1.7, 2.5, 3.5], "600 K": [2.8, 2.8, 2.9, 3.1], "900 K": [2.8, 2.8, 2.8, 2.6]}, "highest_power_factor_over_relaxation_time_1e10_W_per_m_K2_s": {"300 K": 18, "600 K": 36, "900 K": 42}, "doping_at_that_power_factor_per_cm3": {"300 K": 5e+20, "600 K": 8e+20, "900 K": 9e+20}, "seebeck_coefficient_at_that_power_factor_microvolt_per_K": {"300 K": -133, "600 K": -168, "900 K": -185}, "gap_of_these_bands_eV": 3.35}, "ground_state": {"method": "r²SCAN", "program": "dft", "energy_above_hull_meV_per_atom": 8, "magnetic_order": "none"}, "notes_on_the_results": {"notes": ["The bands are r²SCAN's, corrected by a fit to HSE06's own levels at 56 k-points. Near the edges the fit misses a point that is left out of it by about 2 meV, on average.", "The bands have a gap of 3.35 eV, against a gap of 2.57 eV in r²SCAN with spin–orbit coupling.", "Within 0.3 eV of their bottom, the conduction bands have minima at Γ (one valley), at the zone-boundary point k = (0.5, 0.5, 0) (2 valleys, 0.07 eV higher) and at the zone-boundary point k = (0, 0, 1) (one valley, 0.09 eV higher). Here k is in the reciprocal axes of the conventional cell. Valleys with a barrier of under 15 meV between them count as one."]}, "run_times": {"this_property": ["r²SCAN+SOC single point with band energies, 5 runs (7 atoms, 4×4×4 k-mesh): from 6 s (bands at 22 k-points) to 34 s (bands at 215 k-points) on 16 vCPUs, summing to 67 s.", "r²SCAN+SOC single point with band energies (7 atoms, 4×4×4 k-mesh, bands at 8 k-points): 18 s on 4 vCPUs (Intel Xeon).", "Gaussian-process model of a hybrid's correction to the bands, 3 runs: 2 to 3 s each on 4 vCPUs (AMD EPYC), summing to 7 s.", "HSE06+SOC single point with band energies, 2 runs (7 atoms, 32 k-points, light settings): 49 s (bands at 20 k-points) and 2.9 min (bands at 28 k-points) on 16 vCPUs.", "BoltzTraP2, band interpolation and Boltzmann transport (7 atoms, 14 bands, 249 irreducible k-points): 9 s on 4 vCPUs (AMD EPYC).", "BoltzTraP2, band interpolation and search for valleys (7 atoms, 14 bands, 249 irreducible k-points): 4 s on 4 vCPUs (AMD EPYC).", "Together these used 79 vCPU-minutes."]}}